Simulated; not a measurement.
{"step": "SiH3N(CH3)2* → N(CH3)2* + SiH3*", "covered_by": "Ni*, 18 in the cell, or 15.6 a nm²", "face": "NiSi₂(111)", "about": "Part of a network of reactions for the thermal atomic layer deposition of NiSi2 on itself. The slab was cut from the crystal at rev-vdW-DF2's lattice (a = 5.437 Å), and is 10.9 Å thick, with its lowest 50% of atoms held and Si outermost. In rev-vdW-DF2 it had the lowest surface energy of 18 endings of 9 low-index faces that aren't polar, each in its smallest cell, at chemical potentials midway between those of the film's equilibria with its two neighbouring solids. In rev-vdW-DF2's tests of this slab with Cl, CO and an adatom, a finer k-mesh than the energies' moved an energy of adsorption by up to 0.02 eV (2.5%), a wider cell (where the site was the same) by 0.009 eV (1.1%), and more held layers by 0.01 eV (1.2%), where the percentages are of those energies' mean size.", "method": "Plane-wave PAW DFT in our DFT code. rev-vdW-DF2 made the structures and vibrations, from starts that learned potentials proposed, and r²SCAN+rVV10, optB88-vdW and RPBE are single points on those structures. optB88-vdW is close kin to rev-vdW-DF2, so their agreement shows little. RPBE has no dispersion, so it binds large fragments too weakly, to the slab and to each other. A star marks what is adsorbed. Energies are electronic, with no zero-point energy unless they say so. PET-MAD ran with D3 dispersion. The slab is Ni36Si72, with its lowest 54 atoms held, in a cell of 1.15 nm² by 30 Å, with a dipole correction. Its k-mesh is 2×2 shifted for structures and 3×3 shifted for energies, which are extrapolated from a Gaussian smearing of 0.2 eV. Each energy had a search for lower electronic states. rev-vdW-DF2's also tested for a magnet, and the other methods have spin only where it found one. But r²SCAN+rVV10, which favours magnets, was tried with spin on this layer in any case. In a bond or a structure the slab's atoms are marked (s) and the layer's (l), and z is from the slab's highest atom under the layer alone. Atoms count as bonded within 1.22 times the sum of their covalent radii plus 0.1 Å, and hollows of different stacking aren't told apart. Wavenumbers are with the slab held still, so by the reduced mass the stretch of a bond to one of its atoms is too low, by up to about half where that atom is much the lighter. The layer is held still too, so the stretch of a heavy atom's bond to one of its light atoms can be several times too low. The layer serves as the surface. Its atoms stay near their places in the lowest arrangement found in which all touch the slab, and none of the slab's moves by over about 1.8 Å. Each energy is taken against that layer alone. Whatever the equation names is added to the whole layer. Whether such a layer would form, or last at a process's temperature, isn't tested here. Each reactant and product is at its lowest found, in a cell of its own with the whole layer.", "the_layer_alone_in_rev-vdW-DF2": {"copies_by_their_bonds": {"Ni to 3 Ni and 4 Si": 9, "Ni to 1 Ni and 3 Si": 9}, "contacts_of_bonding_length_between_copies": {"Ni–Ni": 27}, "it_rebuilds_the_face": "It moves atoms of the slab by up to about 1.4 Å."}, "search": "The learned potential PET-MAD began 18 scans and 40 guesses with the bonds half made, and refined the lowest. DFT tried 2 of its lowest paths, and a lower one may exist. Moves between sites are taken to be faster than the step.", "known_errors": ["Against 15 barriers of small molecules on Ru, Rh, Ir and NiAl, derived from measurements (three are those of functionals that match molecular beams, one of them RPBE), the mean absolute error was 0.41 eV (46% of the mean size) in rev-vdW-DF2, 0.50 (55%) in r²SCAN+rVV10, 0.35 (39%) in optB88-vdW and 0.16 (18%) in RPBE. On average rev-vdW-DF2 put the 7 from the gas 0.56 eV (77%) too low, the 5 splittings on the surface 0.29 eV (31%) too low and the 3 recombinations 0.28 eV (22%) too high. In rev-vdW-DF2, 29 differences between them of over 0.2 eV (0.87 on average) were 58% off, and 86% had the right sign. So rev-vdW-DF2 missed our pass mark (0.2 eV and 25%, with differences under 50% off and 85% right in sign). RPBE met it. Trends between faces are barely tested. No measured case had a halogen, a precursor or a large ligand, or was on Mo or a silicide.", "That check is of clean faces. Among spectators only two values were checked, water's binding among O on Ru and CO's barrier to burning among O on Rh (with 0.44 of a layer, against the measured 0.5), and the mean absolute error was 0.18 eV (20% of the mean size) in rev-vdW-DF2, 0.33 (37%) in r²SCAN+rVV10, 0.18 (21%) in optB88-vdW and 0.27 (30%) in RPBE. These are too few for a pass.", "A lower arrangement may exist. A fragment that is no step's reactant has seldom had such a start.", "Of 161 random states and tops on covered faces, a search twice as long from another seed found one lower by over 0.1 eV for 29 (18%), by 1.12 eV at most, and only a higher one for 25. It found one for 1 of the 2 that had none.", "In 14 random cases with no spin in the narrower cells, VASP's r²SCAN+rVV10 gave the saddles' heights over their two ends within 0.008 eV of this program's on average (1.0% of their mean size), and 0.04 eV at worst."], "outcome": "The top is a saddle that was converged on DFT's forces, with a negative curvature along its mode. DFT relaxations from its two sides gave the structures before and after it. Those could stop at 0.05 eV/Å, so either may be a shelf and no true minimum.", "top_above_the_reactants_eV": {"covered": {"rev-vdW-DF2": 1.17, "r²SCAN+rVV10": 1.21, "optB88-vdW": 1.22, "RPBE": 1.14, "range": "0.08 eV, 7% of their mean size (0.05 eV without RPBE)"}}, "top_above_the_free_molecule_eV": {"covered": {"rev-vdW-DF2": -1.2, "r²SCAN+rVV10": -1.58, "optB88-vdW": -0.97, "RPBE": 0.07, "range": "1.65 eV, 173% of their mean size (0.61 eV without RPBE)", "signs": "differ, but only by RPBE's"}}, "rates": {"about": "By transition-state theory, at kT/h over the highest in free energy of the top and the two sides, with no tunnelling, diffusion or count of equivalent paths. Where two fragments meet, a constant is per site, and is to be multiplied by both coverages. The adsorbate's atoms vibrate harmonically on a rigid slab, with imaginary modes and those under 50 cm⁻¹ raised to that, which understates the entropy of what is loosely bound. They leave out the layer's own vibrations and the entropy of its arrangements. The products apart have no energy here, so no rise to them is counted.", "°C": [200, 300, 400], "forward": {"rev-vdW-DF2_zero_point_change_to_the_top_eV": -0.07, "rev-vdW-DF2_prefactor_over_the_top_at_300_°C_per_s": "1.1e+13", "log10_rate_constant_per_s": {"rev-vdW-DF2": [1.2, 3.3, 4.8], "r²SCAN+rVV10": [0.8, 3.0, 4.5], "optB88-vdW": [0.7, 2.9, 4.4], "RPBE": [1.6, 3.6, 5.0], "range": [0.9, 0.7, 0.6], "range_without_RPBE": [0.5, 0.4, 0.4]}}, "from_the_gas": {"about": "Of an ideal gas that is trapped at every collision, and then either leaves or takes this step, on 15 sites a nm².", "collisions_per_site_and_s_at_10_Pa": [9300.0, 8500.0, 7800.0], "log10_chance_per_collision": {"rev-vdW-DF2": [0.0, 0.0, 0.0], "r²SCAN+rVV10": [0.0, 0.0, 0.0], "optB88-vdW": [0.0, 0.0, 0.0], "RPBE": [-6.4, -6.3, -6.1], "range": [6.4, 6.3, 6.1], "range_without_RPBE": [0.0, 0.0, 0.0]}}}, "in_rev-vdW-DF2": {"apart": {"SiH3N(CH3)2*": "N to 1 Ni; Si to 2 Ni and 1 Si; H to 1 Ni (×2)", "SiH3*": "Si to 4 Ni and 3 Si; H to 1 Ni (×3)"}, "along_the_path": {"before": {"eV_against_the_top_on_the_structures_mesh": -1.15, "parting_N5–Si10_Å": 1.85, "bonded": "N to 1 Ni; Si to 2 Ni and 1 Si; H to 1 Ni (×2)"}, "top": {"eV_against_the_top_on_the_structures_mesh": 0.0, "parting_N5–Si10_Å": 2.85, "bonded": "N to 1 Ni; Si to 3 Ni and 1 Si; H to 1 Ni (×2)"}, "after": {"eV_against_the_top_on_the_structures_mesh": -0.51, "parting_N5–Si10_Å": 4.36, "bonded": "N to 1 Ni; Si to 4 Ni and 2 Si; H to 1 Ni (×3)"}}, "at_the_top": {"bonds_to_the_slab_Å": {"N5–Ni(l)": [1.92], "Si10–Ni(l)": [2.26, 2.27, 2.53], "Si10–Si(s)": [2.79], "H12–Ni(l)": [1.58], "H13–Ni(l)": [1.58]}, "own_bonds_Å": {"C1–N5": 1.46, "N5–C6": 1.46, "Si10–H11": 1.5, "Si10–H12": 1.68, "Si10–H13": 1.68}, "bader_charge_e": -0.09, "bader_charges_e": {"C1": 0.32, "N5": -0.95, "C6": 0.32, "Si10": 1.77}, "work_function_eV": {"the_layer_alone": 4.96, "with_it": 4.58}, "wavenumbers_cm-1": "224i 83 102 150 203 229 257 269 286 292 322 433 439 497 519 753 897 1009 1047 1068 1101 1126 1132 1183 1372 1391 1408 1421 1424 1439 1584 1594 2119 2857 2861 2904 2906 2973 2975", "structure_Å": "C1 0.00 0.00 3.25; H2 -0.91 0.32 2.71; H3 -0.10 -1.08 3.46; H4 0.05 0.52 4.22; N5 1.19 0.29 2.46; C6 2.38 0.01 3.25; H7 3.29 0.33 2.72; H8 2.33 0.53 4.22; H9 2.49 -1.08 3.46; Si10 1.19 3.07 1.82; H11 1.19 4.01 2.98; H12 -0.33 2.40 2.08; H13 2.71 2.41 2.08; Ni(l) 1.19 -0.42 0.68; Si(s) 1.19 1.61 -0.56; Ni(l) 1.19 3.93 -0.55; Ni(l) -0.67 2.74 0.57; Ni(l) 3.05 2.74 0.57"}}, "notes": ["SiH3N(CH3)2* is bound differently on the clean face (N to 1 Si), so the two faces' values are of unlike states.", "The clean face's top is no saddle."], "run_times": ["a search for a fragment's layers with the learned potential PET-MAD (135 atoms): 3,081 s on 16 vCPUs (AMD EPYC).", "anneals by molecular dynamics, and relaxations with a learned potential, and not DFT (126 atoms): 50 s on one shared H100.", "relaxations with a learned potential, and not DFT (126 atoms): 1 s on one shared H100.", "rev-vdW-DF2 relaxation of a slab in our DFT code, 3 runs (126 atoms): 135 to 209 s each on 16 vCPUs (AMD EPYC, Intel Xeon).", "rev-vdW-DF2 single point on a slab in our DFT code, with a search for lower electronic states, 4 runs (126 to 139 atoms): 41 to 1,006 s each on 16 vCPUs (AMD EPYC, Intel Xeon).", "a search for a fragment's poses with the learned potential PET-MAD (139 atoms): 1,723 s on 16 vCPUs (Intel Xeon).", "a search for a step's saddles with the learned potential PET-MAD (139 atoms): 1,578 s on 16 vCPUs (Intel Xeon).", "rev-vdW-DF2 search for a saddle and its ends in our DFT code, with the learned potential PET-MAD choosing the steps (139 atoms): 1,157 s on 16 vCPUs (AMD EPYC).", "r²SCAN+rVV10 single point on a slab in our DFT code, with a search for lower electronic states, 2 runs (126 to 139 atoms): 241 to 452 s each on 16 vCPUs (AMD EPYC, Intel Xeon).", "optB88-vdW single point on a slab in our DFT code, with a search for lower electronic states, 2 runs (126 to 139 atoms): 55 to 110 s each on 16 vCPUs (AMD EPYC, Intel Xeon).", "RPBE single point on a slab in our DFT code, with a search for lower electronic states, 2 runs (126 to 139 atoms): 60 to 117 s each on 16 vCPUs (AMD EPYC, Intel Xeon).", "r²SCAN+rVV10 single point on a slab in our DFT code, with a search for lower electronic states, 2 runs (126 to 139 atoms): 488 to 729 s each on 32 vCPUs (AMD EPYC, Intel Xeon).", "rev-vdW-DF2 force constants of an adsorbate by finite differences in our DFT code, 3 runs (139 atoms): 418 to 1,254 s each on 16 vCPUs (AMD EPYC, Intel Xeon)."]}